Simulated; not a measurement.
{"formula": "Sr2BN2F", "space_group": "Pnma", "property": "point defect", "of": {"defect": "N on F's site"}, "method": {"name": "HSE06 supercell at one k-point, with the atoms held where r²SCAN left them after a search in PBEsol, and corrected for its size", "program": "VASP 6.6.1, with our DFT code for the band gap and the permittivities, and pydefect 0.10.1 for the correction", "known_error": "This sort of defect wasn't checked systematically, but donors' levels deeper than 0.1 eV were 0.3 eV from measured ones on average, and anion vacancies' 0.5 eV; it binds localised holes less deeply than our study in r²SCAN, by up to 2 eV in the widest gaps."}, "notes": ["Charges from +4 to −2 were calculated, in a supercell of 72 atoms whose images lie 9.9 Å apart. There, at one mean-value k-point, away from Γ, VASP relaxed 28 defect structures with PBEsol, and then, with r²SCAN, the best at each charge that the defect held. A relaxation stops, often at its first step in the second functional, once it is predicted to gain under 4 meV more in the first or 8 meV in the second, and that gain is counted. One that runs out of steps may have up to 50 meV left. The size correction (after Kumagai and Oba) uses a static permittivity of 9.4 to 10.4 by axis.", "The remaining notes are on the crystal's structure and ground state.", "The gap in r²SCAN is typically 20 to 30% too narrow, by our tests."], "caution": "Some of these results are doubtful; see the notes after them.", "values": {"host_band_gap_eV": 3.74, "stable_charges": null, "transition_levels": [{"charges": "+3/+1", "above_valence_band_eV": null, "below_conduction_band_eV": null}, {"charges": "+1/0", "above_valence_band_eV": 1.37, "below_conduction_band_eV": 2.37}, {"charges": "0/-1", "above_valence_band_eV": 2.31, "below_conduction_band_eV": 1.43}, {"charges": "-1/-2", "above_valence_band_eV": 2.35, "below_conduction_band_eV": 1.39}]}, "structure": {"cell": {"a": 9.865, "b": 3.908, "c": 10.197}, "sites": [["Sr", "4c", 0.0262, 0.25, 0.1616], ["Sr", "4c", 0.1767, 0.25, 0.5201], ["B", "4c", 0.2289, 0.25, 0.8276], ["N", "4c", 0.1472, 0.25, 0.9337], ["N", "4c", 0.3173, 0.25, 0.7293], ["F", "4c", 0.4538, 0.25, 0.1005]], "relaxed_in": "r²SCAN", "starting_structure": "a measured one from the Crystallography Open Database"}, "ground_state": {"method": "r²SCAN", "program": "our DFT code", "energy_above_hull_meV_per_atom": 0, "magnetic_order": "none"}, "notes_on_the_results": {"notes": ["VASP then ran HSE06 on seven of the defect's structures and on the perfect cell, with the atoms held. Those are the states that were stable in r²SCAN or might become so, and the hybrid hasn't tested any other charge. The valence-band top is the perfect cell's highest level, moved by r²SCAN's step from its k-point to the true top, and the gap of 3.7 eV is HSE06's by our DFT code.", "At a charge of +2 it was run only without spin, between two states that have spin. So a lower state there may have been missed, and the level that skips it isn't settled.", "As the Fermi level rises through the gap, the defect's charge seems to go from +3 to +1, then 0, then −1, then −2. (+3/+1) isn't settled, and came out 0.17 eV above the valence-band top and 3.57 eV below the conduction-band bottom. It takes more than one electron at once, but there the charge +2 lies 0.00 eV higher, so near that a negative U isn't shown. (+1/0) lies 1.37 eV above the valence-band top and 2.37 eV below the conduction-band bottom. (0/−1) lies 2.31 eV above the valence-band top and 1.43 eV below the conduction-band bottom. (−1/−2) lies 2.35 eV above the valence-band top and 1.39 eV below the conduction-band bottom.", "Counting from the valence-band top, the study from r²SCAN's energies, in the same gap, has (+3/+1) at 0.05 eV; (+1/0) at 1.29 eV; (0/−1) unsettled at 1.92 eV; (−1/−2) at 2.57 eV. That study's energy at a charge of −1 isn't plain r²SCAN's, whose self-interaction tends to spread a carrier. The trapped hole's energy is taken from its orbital, as calculated in the same structure without that carrier.", "At a charge of −2, it has 1 B at 1.52 Å and 3 Sr at 2.42 to 2.52 Å, where F had 4 Sr at 2.48 to 2.53 Å and 2 F at 2.97 Å (of which 1 Sr is now 3.95 Å away and 2 F are now 3.83 to 4.04 Å away), and lies 1.5 Å off the site. At a charge of −1, with one unpaired electron and 91% of the atoms' spin on two N, it has 1 B at 1.50 Å and 2 Sr at 2.46 to 2.49 Å, where F had 4 Sr at 2.48 to 2.53 Å and 2 F at 2.97 Å (of which 2 Sr are now 2.71 to 4.09 Å away and 2 F are now 3.87 to 4.14 Å away), and lies 1.6 Å off the site. At a charge of 0, it has 1 B at 1.47 Å, 1 N at 1.68 Å and 2 Sr at 2.51 to 2.65 Å, where F had 4 Sr at 2.48 to 2.53 Å and 2 F at 2.97 Å (of which 2 Sr are now 3.31 to 4.63 Å away and 2 F are now 4.16 to 4.63 Å away), and lies 2.1 Å off the site. At a charge of +1, with one unpaired electron and 90% of the atoms' spin on two N, it has 1 N at 1.46 Å, 1 B at 1.49 Å and 2 Sr at 2.52 to 2.71 Å, where F had 4 Sr at 2.48 to 2.53 Å and 2 F at 2.97 Å (of which 2 Sr are now 3.44 to 4.43 Å away and 2 F are now 3.95 to 4.57 Å away), and lies 1.9 Å off the site. At a charge of +3, with one unpaired electron and 63% of the atoms' spin on one N, it has 2 N at 1.41 Å, where F had 4 Sr at 2.48 to 2.53 Å and 2 F at 2.97 Å (of which 4 Sr are now 2.73 to 4.21 Å away and 2 F are now 4.04 Å away), and lies 1.6 Å off the site, and 2 N atoms have moved 1.0 Å towards the defect's site.", "With self-interaction taken out, the study in r²SCAN traps a hole 2.57 eV from the valence-band top, at a charge of −1. Methods can differ by half an eV or more on such a carrier, even on one structure.", "That near the valence-band top, and at so high a charge, (+3/+1) may not lie in the gap at all, given the error of the correction for the cell's size.", "At a charge of 0 it has moved so far that it is really an interstitial beside a vacancy. Only the nearest neighbours are listed, so longer bonds may be left out.", "The charge −1 is stable by only 0.02 eV, which is within this method's error, so it may not be stable at all. HSE06 often makes so wide a gap too narrow, by a few tenths of an eV or, in the widest, by over 2 eV, so levels may lie further from one edge or both than is given, and one just inside the true gap may be missed."]}, "run_times": {"this_property": ["Our DFT code, r²SCAN single point (24 atoms, 24 k-points): 14 s on 4 vCPUs (AMD EPYC).", "Our DFT code, HSE06 single point (24 atoms, 12 k-points): 58 s on 16 vCPUs (AMD EPYC).", "Our DFT code, r²SCAN single point with band energies (24 atoms, 48 k-points, bands at 4 k-points): 24 s on 4 vCPUs (AMD EPYC).", "Our DFT code, r²SCAN DFPT Γ-point phonons, permittivity and Born charges with their ground state (24 atoms, 24 k-points, further k-points of its own for the field's response): 51 s on 16 vCPUs (AMD EPYC).", "pydefect, finite-size charge corrections, 39 runs: 2 to 6 s each on 4 vCPUs, summing to 1.7 min.", "Its runs, timed or not, include those on the perfect crystal, and the semilocal search for the defect's structures."]}}